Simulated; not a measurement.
{"formula": "Li2In2SiSe6", "space_group": "Cc", "property": "point defect", "of": {"defect": "interstitial H"}, "method": {"name": "r²SCAN+rVV10 supercell at one k-point, searched from several starting structures in PBEsol, corrected for its size, and set against HSE06's band edges", "program": "VASP 6.6.1, with our DFT code for the band edges and the permittivity, and pydefect 0.10.1 for the correction"}, "notes": ["Charges from +1 to −1 were calculated, in a supercell of 66 atoms whose images lie 12.6 Å apart. There, at one mean-value k-point, away from Γ, VASP relaxed eleven defect structures with PBEsol, and then, with r²SCAN+rVV10, the best at each charge that the defect held. A relaxation stops, often at its first step in the second functional, once it is predicted to gain under 4 meV more in the first or 8 meV in the second, and that gain is counted. One that runs out of steps may have up to 50 meV left. The size correction (after Kumagai and Oba) uses a static permittivity of 8.8 to 10.7 by axis.", "H₂ is taken as no richer than at 1000 K and 1 bar, and all else is at 0 K.", "Only its likeliest places were calculated, so a lower one may have been missed. Only the nearest neighbours are listed, so longer bonds may be left out. HSE06 often makes so wide a gap too narrow, by a few tenths of an eV or, in the widest, by over 2 eV, so levels may lie further from one edge or both than is given, and one just inside the true gap may be missed. The edges' error also passes into the formation energies of charged states, and of those with a shallow or localised carrier.", "The remaining notes are on the crystal's structure and ground state.", "The gap in r²SCAN+rVV10 is typically 20 to 30% too narrow, by our tests."], "values": {"host_band_gap_eV": 2.46, "stable_charges": [1, -1], "transition_levels": [{"charges": "+1/-1", "above_valence_band_eV": 1.96, "below_conduction_band_eV": 0.49}], "formation_energy_with_fermi_level_at_valence_band_top_eV": {"+1": 0.07, "0": 2.16, "-1": 3.99}, "formation_energy_with_fermi_level_in_mid_gap_eV": 1.3, "growth_for_these_energies": {"favours_the_defect": "most", "chemical_potentials_from_elements_at_0_K_eV": {"H": -0.71}, "in_equilibrium_with": ["H₂ gas at 1000 K and 1 bar"]}, "capture_of_a_carrier": {"charge_before": -1, "captures": "hole", "zero_phonon_line_eV": 1.83, "relaxation_energy_eV": 0.55, "mean_phonon_energy_meV": 21, "huang_rhys_factor": 26.1, "classical_barrier_to_nonradiative_capture_eV": 0.74, "emission_peak_if_radiative_eV": 1.28, "emission_width_at_300_K_eV": 0.41}}, "structure": {"cell": {"a": 12.67, "b": 7.368, "c": 12.614, "beta": 109.92}, "sites": [["Li", "4a", 0, 0.1016, 0], ["Li", "4a", 0.2102, 0.3007, 0.6654], ["In", "4a", 0.0222, 0.4035, 0.3127], ["In", "4a", 0.3441, 0.0674, 0.0095], ["Si", "4a", 0.2749, 0.2328, 0.2516], ["Se", "4a", 0.0178, 0.2544, 0.4978], ["Se", "4a", 0.1979, 0.2638, 0.0627], ["Se", "4a", 0.2044, 0.0191, 0.8029], ["Se", "4a", 0.2305, 0.4795, 0.335], ["Se", "4a", 0.3959, 0.2364, 0.6222], ["Se", "4a", 0.4635, 0.2485, 0.3021]], "relaxed_in": "r²SCAN+rVV10", "starting_structure": "a measured one from the Crystallography Open Database"}, "ground_state": {"method": "r²SCAN+rVV10", "program": "our DFT code", "energy_above_hull_meV_per_atom": 0, "magnetic_order": "none"}, "notes_on_the_results": {"notes": ["Aligned by the mean electrostatic potential, HSE06's valence-band top lies 0.32 eV below r²SCAN+rVV10's, and its conduction-band bottom 0.20 eV above r²SCAN+rVV10's, whose gap is 1.94 eV with the supercell's settings. Unless it is said below, a deep level stays put while those edges move, so its depth changes by that edge's shift.", "The level (+1/−1) takes more than one electron at once (negative U), and there the charge 0 lies 0.13 eV higher.", "At a charge of +1, it has 1 Se at 1.50 Å. At a charge of −1, it has 1 Se at 1.52 Å, and one Se atom has moved 0.8 Å towards it.", "At a charge of −1 the defect can capture a hole from the valence-band top, which frees 1.83 eV. The atoms then move, by 5.5 amu^½ Å in mass-weighted distance, and give 0.55 eV to phonons, so the emission peaks at 1.28 eV. Of that relaxation, 0.08 eV is the correction for the cell's size, mostly for the ions' polarisation beyond it. The motion and its forces are only those within the cell. By the forces that set off that motion, the phonons' mean energy is 21 meV, and so the Huang–Rhys factor is 26. That makes the band 0.25 eV wide at half its height in the cold, and 0.41 eV at 300 K. The two states' parabolas cross 0.74 eV up, which is the classical barrier to capture without light. Any error in HSE06's gap passes into these energies. This capture is at the level (0/−1), 1.83 eV above the valence-band top and 0.62 eV below the conduction-band bottom. That isn't among the levels above, since the state at a charge of 0 misses being stable by 0.13 eV where it comes nearest. In that state, with one unpaired electron and 44% of the atoms' spin on one In, it has 1 Se at 1.52 Å. Stiff modes rule the phonons' mean energy, so the Huang–Rhys factor is a lower bound. In our tests in GaN, this method's emission peaks were 0.15 to 0.9 eV too low.", "H is bonded at −1 as it is at +1, so it isn't a hydride there, and the two electrons are on the host."], "on_the_method": {"known_error": "This sort of defect wasn't checked systematically, but donors' levels deeper than 0.1 eV were 0.4 eV from measured ones on average, and anion vacancies' 0.6 eV; formation energies were 0.5 eV off for Schottky and Frenkel pairs, nearly all in halides, and a like calculation of neutral oxygen vacancies was 0.8 eV off."}}, "run_times": {"this_property": ["Our DFT code, r²SCAN single point (22 atoms, 24 k-points): 23 s on 4 vCPUs (AMD EPYC).", "Our DFT code, r²SCAN single point (22 atoms, 75 k-points): 15 s on 16 vCPUs (AMD EPYC).", "Our DFT code, r²SCAN single point with band energies (22 atoms, 24 k-points, bands at 54 k-points): 36 s on 16 vCPUs (Intel Xeon).", "Our DFT code, r²SCAN single point with band energies (22 atoms, 24 k-points, bands at 5 k-points): 22 s on 4 vCPUs (AMD EPYC).", "Our DFT code, HSE06 single point (22 atoms, 24 k-points): 2.8 min on 32 vCPUs (Intel Xeon).", "Our DFT code, r²SCAN single point with band energies (22 atoms, 32 k-points, bands at 4 k-points): 57 s on 4 vCPUs (Intel Xeon).", "Our DFT code, r²SCAN DFPT Γ-point phonons, permittivity and Born charges with their ground state (22 atoms, 30 k-points, further k-points of its own for the field's response): 7.0 min on 16 vCPUs (Intel Xeon).", "pydefect, finite-size charge corrections, 19 runs: 2 to 3 s each on 4 vCPUs (Intel Xeon), summing to 40 s.", "Its runs, timed or not, include those on the perfect crystal, and any on an element, but not those behind its hull of competing phases."]}}